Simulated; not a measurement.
{"formula": "FeZn13", "space_group": "C2/m", "property": "Bader charges", "method": {"name": "r²SCAN, with Bader's analysis of the density", "program": "our DFT code", "known_error": "In our tests on over 100 crystals, our DFT code's and VASP's mean charges of an element differed by 0.01 e in the median, and by about 0.3 e at most, in perchlorates, where our DFT code's match a calculation with all the electrons."}, "notes": ["Sites are numbered by element in the order of the structure's list, and are given only where an element's atoms differ by 0.05 e or more.", "A Bader charge is not an oxidation state: in a salt it's usually smaller, and in an alloy it also counts how the atoms share the space.", "Our own script averages the atoms' charges, and gives any maximum of the density on a bond between two like atoms of a non-metal or metalloid to those atoms.", "Electrons between the atoms, as in an electride, count as an atom's unless the density has a maximum there.", "The remaining notes are on the crystal's structure and ground state.", "r²SCAN can give a metal moments that are too large, or that the real one lacks, and can choose the wrong order."], "caution": "The crystal's structure or ground state is in some doubt; see the notes after the results.", "structure": {"cell": {"a": 10.487, "b": 7.648, "c": 5.012, "beta": 100.87}, "sites": [["Fe", "2a", 0, 0, 0], ["Zn", "2c", 0, 0, 0.5], ["Zn", "4i", 0.2288, 0, 0.8844], ["Zn", "4i", 0.3841, 0, 0.5556], ["Zn", "8j", 0.0754, 0.2854, 0.8059], ["Zn", "8j", 0.1753, 0.184, 0.2992]], "relaxed_in": "r²SCAN", "starting_structure": "a measured one from the Crystallography Open Database"}, "values": {"mean_charges_e": {"Fe": -0.12, "Zn": 0.01}, "charges_of_unlike_sites_e": {"Zn1": -0.05, "Zn2": 0.05, "Zn3": -0.13, "Zn4": 0.06, "Zn5": 0.02}, "mean_basin_volumes_Å3": {"Fe": 12.3, "Zn": 14.2}}, "ground_state": {"method": "r²SCAN", "program": "our DFT code", "energy_above_hull_meV_per_atom": 0, "magnetic_order": "ferromagnetic"}, "notes_on_the_results": {"notes": ["The remaining notes are on the crystal's structure and ground state.", "Learned potentials relaxed some other structures of this formula and put them higher, and DFT didn't calculate them, so one may still be lower."]}, "run_times": {"this_property": ["Our DFT code, r²SCAN single point with Bader charges (14 atoms, 512 k-points, spin-polarised): 79 s on 16 vCPUs (AMD EPYC)."]}}